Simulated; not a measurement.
{"property": "capture of carriers at a defect's level", "host": "α-quartz SiO₂", "formula": "SiO2", "space_group": "P3_221", "defect": "C on a site of Si next to F on a site of O", "symbol": "C_Si–F_O", "level": "(0/-1)", "series": ["Capture at the levels of C_Si–F_O in α-quartz SiO₂", "Capture at the (0/-1) level of C_Si in α-quartz SiO₂, alone and with a neighbouring defect", "Capture at the (0/-1) level of F_O in α-quartz SiO₂, alone and with a neighbouring defect"], "method": "Every value is calculated by DFT, and not measured, in our plane-wave PAW DFT code. Each is under its method's name: the screened hybrid HSE06; DD-r²SCAN, which is r²SCAN with a share of 1/ε∞ = 0.417 of unscreened exact exchange; the middle-range hybrid HISS; or plain r²SCAN, whose gap is too narrow. The cell has 144 sites, on r²SCAN's lattice, with one mean-value k-point and smooth cutoffs centred on 510 eV (HSE06 and HISS) and 570 eV (DD-r²SCAN and r²SCAN). Each charge's start came from a search of many sites, shapes and spins in r²SCAN and HSE06, on an earlier build. HSE06 relaxed those starts. To find two states that a downhill path joins, one charge's structure is then given the other charge and relaxed. Each method relaxed both states at those spins, and followed each along the line through the minima, with closed shells kept unpolarised. Lower electronic states were searched for at both minima's structures, and not at the other points. The points take a looser SCF tolerance than the default, which moved a test's energy by under 0.2 meV. Where the carrier leaves its orbital on the defect, the difference of the two curves is extended as a straight line. Levels have Kumagai and Oba's correction (Phys. Rev. B 89, 195205), and count from that method's own band edges. The ions beyond the cell are added, as a second vibration that a point charge displaces, to the relaxation energies, Huang–Rhys factors, light, barriers and cross-sections. Cross-sections follow Alkauskas, Yan and Van de Walle (Phys. Rev. B 90, 075202), on each method's anharmonic curves. All take HSE06's electron–phonon coupling with the bands within 26 meV of the edge, uncorrected for the cell's charge, and a point charge's Sommerfeld factor at HSE06's harmonic mean mass. That analysis is by our own code. There is no spin–orbit coupling, dispersion term, vibrational entropy or narrowing of the gap by vibrations.", "lab_check": {"result": "This kind missed most of the marks that were set before it was compared with measurements. Only its levels passed. The figures are HSE06's, mostly for Si, Ge and GaN, and no gate oxide or silicon nitride was checked.", "levels": "Passed in HSE06 and DD-r²SCAN, and missed in the other two. 55 of 57 were found, and missed by 0.13 eV on average (10% of the gap), and by up to 0.67. DD-r²SCAN's missed by 0.13, HISS's by 0.18 and r²SCAN's by 0.28. Differences within a host missed by 0.14 eV, which is 90% of their mean size, though those over 0.2 eV had the right sign in 93% of pairs. The only three in oxides (Ga₂O₃ and ZnO) were all about 0.4 eV too shallow (34 to 71% of their depth). HSE06's gaps of GaN and AlN are 8% too narrow, and the other hybrids' 5 to 16% too wide. Oxides' gaps may be further off.", "relaxation_energies": "Missed. 20 were too large by 0.17 eV on average (53% of the measured mean), as an offset and not a factor, and the other hybrids' were larger still. In GaN about 0.07 eV of that comes from how the measured ones are defined. Changes within a host were good to 28%, and those over 0.1 eV had the right sign in 96% of pairs. Ten phonon energies were 37% too low, largely as they leave out the ions beyond the cell.", "light": "Missed. All 16 energies were too low, by 0.45 eV on average (17%; DD-r²SCAN's missed by 12% and HISS's by 11%) and by up to 1.3 in ZnO, though changes over 0.2 eV within a host all had the right sign. Ten widths in GaN were within 11% on average, but their order was unreliable.", "cross_sections": "Missed badly. 30 of 44 got a value. The 16 that release under three times their relaxation energy were off by a median factor of 10, and by up to 10⁵. The other 14 were off by a median factor of about 6,000, and by up to 10¹⁰ or more, nearly all too low, as were all 7 at attractive centres.", "barriers": "Missed. The cross-sections' own had a value for only 11, which missed by 0.02 eV on average, or as much as their size. Of the 16 classical barriers on the curves, 8 were under 0.1 eV, and the rest were 0.12 to 2.3 eV. So a high barrier or a small cross-section here doesn't show that the real capture is slow."}, "known_error": "A random sample, of 69 levels of 25 defects, was repeated in HSE06 in a cell about twice as large, at one k-point. In gaps over 2 eV the levels moved by 0.3% of the gap on average, the relaxation energies by 1.5% of their mean and the barriers by 5% of theirs. In narrower gaps those were 1.3%, 7% and 27%, the last mostly in a few cases. Cross-sections typically moved under twofold, but at worst by over 10⁵ (in Ge). By the later, fuller set of those repeats, about one in nine distances between the minima, and one in seven Huang–Rhys factors, moved by 10% or more. Searching 26 crossings in all coordinates changed their barriers by about 20% of their mean, and lowered 5 by over 0.1 eV. In a small cell, VASP's HSE06 repeated 172 sums of the two relaxation energies to 0.3% of their mean in the wider gaps, and to 0.5% in the narrower. In one more it ended in another electronic state, and was 55% higher. A barrier that rests on an extended curve is rough. Searching 61 defects again, with three times the random moves, found a lower state at 7 of their 183 stable charges (4%).", "definitions": "Q is the mass-weighted distance along the straight line from the higher charge's minimum (x = 0) to the lower's (x = 1). A charge's relaxation energy is its energy at the other's structure above its own minimum. Its phonon energy is from the cell's curvature along Q about that minimum, and its Huang–Rhys factor counts the phonons in its relaxation. A barrier on the curves is the least classical energy at which the two states meet, with the carrier at its band's edge. Tunnelling or a crossing off the line can make a real activation energy far lower, and a repulsive centre's field adds to it. Marcus's is (released − λ)²/4λ, for the mean relaxation energy λ, where the two are within twofold. A capture is inverted if it releases more than the final charge's relaxation energy. Light's energies are vertical ones, between the level and that band's edge. They're given where they lie in the gap and both charges keep the carrier on the defect, and don't show that it glows. A width is at half height, for a Gaussian. It takes one vibration along the line for all those in the cell, and so is narrower than they would give wherever soft and stiff ones both take part. A cross-section is for direct capture by many phonons alone, into one final structure, and is the coefficient over √(3kT/m), with the density-of-states mass. It leaves out capture through excited or hydrogen-like states, other vibrations, Auger capture and light, so a real one can be far larger. The carrier is taken to be in its band, though many oxides trap holes by themselves. A host's atom between the sites, with an empty site beside it, has sometimes just swung aside by about 1 Å, with its bonds whole. A small v is a vacancy.", "notes_with_values_in_HSE06_unless_they_name_another_method": ["Some of these results are doubtful; see the notes after them."], "band_gap_eV": {"HSE06": 7.82, "DD-r²SCAN": 10.58, "HISS": 8.97, "r²SCAN": 6.61}, "level_above_valence_band_eV": {"HSE06": 6.5, "DD-r²SCAN": 8.43, "HISS": 7.36, "r²SCAN": 5.57}, "distance_between_the_minima_u½Å": {"HSE06": 2.39, "DD-r²SCAN": 2.35, "HISS": 2.38, "r²SCAN": 2.48}, "longest_move_of_an_atom_Å": {"HSE06": 0.27, "DD-r²SCAN": 0.26, "HISS": 0.27, "r²SCAN": 0.27}, "part_of_each_relaxation_energy_from_ions_beyond_the_cell_eV": 0.33, "states": [{"charge": 0, "net_spin_μB": 1, "structure_in_HSE06": "One C lies between the sites, with 3 O at 1.34 to 1.36 Å. One F lies on a 2-fold site of O, with 1 Si at 1.57 Å. A 4-fold site of Si is empty, 1.05 Å from the C and 1.82 Å from the F. Those two atoms are 2.85 Å apart.", "relaxation_energy_eV": {"HSE06": 1.99, "DD-r²SCAN": 2.07, "HISS": 2.05, "r²SCAN": 1.99}, "phonon_energy_meV": {"HSE06": 46, "DD-r²SCAN": 49, "HISS": 47, "r²SCAN": 45}, "Huang_Rhys_factor": {"HSE06": 38.0, "DD-r²SCAN": 39.0, "HISS": 39.0, "r²SCAN": 39.0}}, {"charge": -1, "net_spin_μB": 0, "structure_in_HSE06": "One C lies between the sites, with 3 O at 1.43 to 1.48 Å. One F lies 0.32 Å from a 2-fold site of O, with 1 Si at 1.56 Å. A 4-fold site of Si is empty, 1.31 Å from the C and 1.88 Å from the F. Those two atoms are 3.19 Å apart.", "relaxation_energy_eV": {"HSE06": 1.86, "DD-r²SCAN": 2.04, "HISS": 2.01, "r²SCAN": 1.72}, "phonon_energy_meV": {"HSE06": 52, "DD-r²SCAN": 54, "HISS": 53, "r²SCAN": 49}, "Huang_Rhys_factor": {"HSE06": 32.0, "DD-r²SCAN": 34.0, "HISS": 34.0, "r²SCAN": 31.0}}], "electron_capture": {"reaction": "C_Si–F_O(0) + e⁻ → C_Si–F_O(-1)", "centre": "neutral", "energy_released_eV": {"HSE06": 1.32, "DD-r²SCAN": 2.15, "HISS": 1.61, "r²SCAN": 1.04}, "barrier_on_the_curves_eV": {"HSE06": 0.05, "DD-r²SCAN": 0.0, "HISS": 0.02, "r²SCAN": 0.09}, "Marcus's_barrier_eV": {"HSE06": 0.05, "DD-r²SCAN": 0.0, "HISS": 0.02, "r²SCAN": 0.09}, "emitted_light_eV": {"DD-r²SCAN": 0.11}, "absorbed_light_that_frees_the_carrier_eV": {"HSE06": 3.31, "DD-r²SCAN": 4.22, "HISS": 3.66, "r²SCAN": 3.03}, "direct_multiphonon_cross_section_at_300_K_cm²": {"HSE06": 1.5e-14, "DD-r²SCAN": 6.3e-14, "HISS": 3.1e-14, "r²SCAN": 4.3e-15}, "its_range_among_the_hybrids_in_decades": 0.6, "in_HSE06": {"coupling_eV_per_u½Å": 0.1, "coupling_taken_at": "C_Si–F_O(-1)", "Sommerfeld_factor_at_300_K": 1.0, "coefficient_at_300_K_cm³_per_s": 2.4e-07, "cross_section_cm²": {"150 K": 1.8e-14, "450 K": 1.4e-14}, "its_activation_energy_near_300_K_eV": -0.01}}, "hole_capture": {"reaction": "C_Si–F_O(-1) + h⁺ → C_Si–F_O(0)", "centre": "attractive", "energy_released_eV": {"HSE06": 6.5, "DD-r²SCAN": 8.43, "HISS": 7.36, "r²SCAN": 5.57}, "barrier_rests_on_an_extended_curve_in": "r²SCAN", "barrier_on_the_curves_eV": {"HSE06": "over 2.5", "DD-r²SCAN": "over 2.5", "HISS": "over 2.5"}, "Marcus's_barrier_eV": {"HSE06": "over 2.5", "DD-r²SCAN": "over 2.5", "HISS": "over 2.5", "r²SCAN": 1.86}, "emitted_light_eV": {"HSE06": 4.51, "DD-r²SCAN": 6.36, "HISS": 5.31, "r²SCAN": 3.58}, "its_width_at_0_K_eV": {"HSE06": 0.82, "DD-r²SCAN": 0.85, "HISS": 0.84, "r²SCAN": 0.81}, "absorbed_light_that_frees_the_carrier_eV": {"DD-r²SCAN": 10.47}, "doubts_on_the_cross_section": "In HSE06 the capture releases over three times its relaxation energy, where one vibration gives far too little, and other routes usually take over. An attractive centre often captures much faster through its hydrogen-like states.", "direct_multiphonon_cross_section_at_300_K_cm²": {"HSE06": "under 1e-24", "DD-r²SCAN": "under 1e-24", "HISS": "under 1e-24", "r²SCAN": "under 1e-24"}, "in_HSE06": {"coupling_eV_per_u½Å": 0.0031, "coupling_taken_at": "C_Si–F_O(0)", "Sommerfeld_factor_at_300_K": 63.0}}, "agreement_between_methods": {"the_level_lies": {"in the gap's upper half": "HSE06, DD-r²SCAN, HISS and r²SCAN"}, "the_lower_barrier_on_the_curves_is": {"the electron's": "HSE06, DD-r²SCAN, HISS and r²SCAN"}, "the_electron's_capture_is": {"not inverted": "HSE06, HISS and r²SCAN", "inverted": "DD-r²SCAN"}, "the_hole's_capture_is": {"inverted": "HSE06, DD-r²SCAN, HISS and r²SCAN"}, "range_of_λ_among_the_hybrids_as_percent_of_its_mean": 7}, "atoms_in_HSE06": {"orbital_that_takes_the_carrier": "By Löwdin's projections at x = 0.5 and one k-point, which can make like atoms differ, it has 66% on C1 (mostly p), 8% on O3 (mostly p), 8% on O2 (mostly p) and 8% on O1 (mostly p), and 1% on the half of the atoms that is furthest from the defect.", "bonds_and_near_distances_that_change_most_Å_from_0_to_-1": ["C1–O2 1.362 → 1.477", "O3–C1 1.365 → 1.472", "O1–C1 1.336 → 1.427", "Si2–O2 1.640 → 1.594", "O3–Si3 1.635 → 1.594", "Si4–O1 1.600 → 1.565"], "columns": "atom | place at x = 0, in Å from the defect's middle | move to x = 1, in Å | moments at x = 0 and 1, in μB | Bader charges likewise", "nearest_atoms": ["C1 | -1.14 -0.30 -0.55 | -0.19 -0.10 -0.17 | 0.56 0.00 | 1.80 1.08", "F1 | 1.39 0.30 0.63 | 0.03 0.16 0.02 | 0.00 0.00 | -0.87 -0.87", "O1 | -0.23 -1.07 -1.16 | 0.13 0.01 0.11 | 0.11 0.00 | -1.47 -1.49", "O2 | -1.32 -0.60 0.77 | -0.01 0.06 -0.01 | 0.11 0.00 | -1.41 -1.43", "O3 | -0.95 1.03 -0.79 | 0.00 -0.02 -0.09 | 0.11 0.00 | -1.42 -1.43", "Si1 | 2.30 -0.28 1.77 | -0.02 0.03 -0.03 | 0.00 0.00 | 3.36 3.36", "Si2 | -2.69 -0.29 1.61 | 0.03 0.01 -0.02 | 0.02 0.00 | 3.34 3.34", "Si3 | -1.76 1.91 -1.90 | -0.02 -0.01 -0.02 | 0.02 0.00 | 3.34 3.33", "Si4 | 0.69 -2.21 -1.82 | 0.00 0.03 0.01 | 0.02 0.00 | 3.36 3.34"]}, "curves_in_HSE06": {"columns": "x | Q in u½Å | the cell's energy in eV above its own minimum, of C_Si–F_O(0) | of C_Si–F_O(-1). Brackets mark a point that the curve leaves out, as one charge's electrons are changing their state there or before it, and a dash one that wasn't obtained.", "points": ["-1.74 | -4.15 | 2.509 | –", "-1.10 | -2.64 | 1.306 | (3.957)", "-0.67 | -1.59 | 0.558 | (3.077)", "-0.30 | -0.71 | 0.124 | 2.257", "0.00 | 0.00 | 0.000 | 1.530", "0.25 | 0.60 | 0.097 | 0.933", "0.50 | 1.20 | 0.399 | 0.437", "0.75 | 1.79 | 0.919 | 0.113", "1.00 | 2.39 | 1.659 | 0.000", "1.28 | 3.06 | 2.733 | 0.144", "1.57 | 3.76 | 4.095 | 0.595", "1.88 | 4.50 | 5.767 | 1.386", "2.22 | 5.32 | 7.782 | 2.576"]}, "host_crystal": {"primitive_cell_Å": ["4.9192 0.0000 0.0000", "-2.4596 4.2602 0.0000", "0.0000 0.0000 5.4160"], "supercell_matrix": [[-2, 1, 0], [-2, -3, 0], [2, 1, 2]], "nearest_image_Å": 13, "means_over_directions_in_r²SCAN": {"optical_permittivity": 2.4, "static_permittivity": 4.5, "mean_longitudinal_optical_phonon_meV": 124}, "masses_of_one_band_and_valley_in_HSE06": {"electron": {"density_of_states": 0.49, "harmonic_mean": 0.49}, "hole": {"density_of_states": 4.2, "harmonic_mean": 3.0}}}, "notes_on_the_results": {"notes_with_values_in_HSE06_unless_they_name_another_method": ["In C_Si–F_O(0), C has left its site.", "This C_Si–F_O(-1) lies 0.05 eV above the lowest that was found at that charge. The level between the two charges' lowest states is at 6.45 eV from the valence band's edge.", "In C_Si–F_O(-1), C has left its site.", "When the lowest C_Si–F_O(-1) was given a hole, it relaxed to a state 0.26 eV above the lowest C_Si–F_O(0).", "A level that involves a strongly relaxed state can depend on the cell. "]}, "run_times": ["HSE06 relaxation and search for lower electronic states in our DFT code, 4 runs (144 atoms): 20 to 26 s each on one H100.", "HSE06 in our DFT code: both charges' relaxations, the points of both curves, and the searches for lower electronic states (144 atoms): 133 s on one H100.", "HSE06 relaxation of the perfect supercell, and band edges in the primitive cell, in our DFT code (144 atoms): 15 s on one H200.", "HSE06 electron–phonon couplings with the band edges in our DFT code (144 atoms): 107 s on one H100.", "DD-r²SCAN in our DFT code: both charges' relaxations, the points of both curves, and the searches for lower electronic states (144 atoms): 207 s on one H100.", "DD-r²SCAN relaxation of the perfect supercell, and band edges in the primitive cell, in our DFT code (144 atoms): 16 s on one H200.", "HISS in our DFT code: both charges' relaxations, the points of both curves, and the searches for lower electronic states (144 atoms): 168 s on one H100.", "HISS relaxation of the perfect supercell, and band edges in the primitive cell, in our DFT code (144 atoms): 24 s on one H200.", "r²SCAN in our DFT code: both charges' relaxations, the points of both curves, and the searches for lower electronic states (144 atoms): 669 s on 32 vCPUs (Intel Xeon 6975P-C).", "r²SCAN relaxation of the perfect supercell, and band edges in the primitive cell, in our DFT code (144 atoms): 10 s on 32 vCPUs (AMD EPYC)."]}